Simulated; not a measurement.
{"formula": "NaCuZr2F11", "space_group": "P-1", "property": "band gap", "method": {"name": "HSE06, without phonons or spin–orbit coupling", "program": "dft", "known_error": "In our tests on 44 magnetic insulators of 3d metals, HSE06 missed the measured gap, mostly an edge of absorption, by 0.7 eV on average, and was usually too wide."}, "notes": ["The least direct gap is taken within one spin.", "Excitations within a partly filled d shell can absorb light far below this gap.", "Coordinates of k are in the reciprocal axes of the conventional cell.", "The remaining notes are on the crystal's structure and ground state.", "r²SCAN can choose the wrong magnetic order, or give one to a crystal that really has none."], "caution": "The crystal's structure or ground state is in some doubt; see the notes after the results.", "structure": {"cell": {"a": 5.426, "b": 5.776, "c": 7.657, "alpha": 110.5, "beta": 96.31, "gamma": 106.27}, "sites": [["Na", "1a", 0, 0, 0], ["Cu", "1g", 0, 0.5, 0.5], ["Zr", "2i", 0.4853, 0.2679, 0.7636], ["F", "1f", 0.5, 0, 0.5], ["F", "2i", 0.1997, 0.9326, 0.7226], ["F", "2i", 0.2013, 0.3802, 0.6512], ["F", "2i", 0.2542, 0.5098, 0.3481], ["F", "2i", 0.2247, 0.8011, 0.1145], ["F", "2i", 0.3612, 0.3316, 0.0294]], "relaxed_in": "r²SCAN", "starting_structure": "a calculated one from the Materials Project"}, "values": {"band_gap_eV": 5.08, "gap_type": "indirect, but nearly direct", "valence_top_at": "zone-boundary point k = (0, 0, 0.5)", "conduction_bottom_at": "zone-boundary point k = (0, 0.5, 0)", "least_direct_gap_eV": 5.1, "least_direct_gap_at": "Γ", "sizes_of_the_largest_moments_within_atomic_spheres_μB": {"Cu": 0.84}}, "ground_state": {"method": "r²SCAN", "program": "dft", "energy_above_hull_meV_per_atom": 13, "band_gap_eV": 1.57, "magnetic_order": "ferromagnetic", "kind_of_order_is_decided_in_this_method": false}, "notes_on_the_results": {"notes": ["Both edges belong to the minority spin.", "The remaining notes are on the crystal's structure and ground state.", "The magnetic order is undecided, since the lowest states are too close to rank with confidence."]}, "run_times": {"this_property": ["HSE06 single point with band energies (15 atoms, 45 k-points, bands at 8 k-points, spin-polarised): 71 s on 16 vCPUs (AMD EPYC)."]}}